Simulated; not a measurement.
{"series": "HF splitting across the bonds of amorphous Si₂N₂O", "what_changes": "the bond", "about": "These values are gathered from the members' own records, and the series may have further members that aren't given here. A pair of members is compared in the methods that have both. The methods disagree on it if two put it in opposite orders, each by more than any stated margin, and it's otherwise too close to tell if one is within that margin. Signs are counted likewise. A percentage is null where the mean size is within the margin. Agreement between methods doesn't show that they're right.", "quantities": [{"quantity": "the lowest top over the free gas, in eV", "methods_and_checks": ["Plane-wave PAW DFT in VASP 6.6.1, at Γ, in periodic amorphous cells with no surface, which a learned potential quenched or annealed and DFT relaxed. The learned potential PET-MAD searched the bonds, and r²SCAN+rVV10 repeated a few. The other methods are single points at its structures. A molecule H–Y splits across a bond M–X, to give M–Y and X–H. It reacts, with no second one to help it, and energies have no zero-point term. A top is a path's highest saddle, and its barrier counts from the lowest minimum found before it, inside the film. A lowest value is among the few bonds that DFT repeated, and a typical one is a mean over about three near the potential's median. Energies over the free gas include the strain of making room in a cell of fixed volume, which a surface would spare, and which can outweigh the bonds' own energies in a dense film or for a large molecule. At a metal, Y usually ends among several cations, of which M is only one and needn't be the nearest, so a film's different bonds can give much the same products. In a silicate X may have no second Si, so that the reaction there cuts no bridge between two Si. These reactions missed our thin check against measurements: the lowest energies of reaction were about 1.1 eV (530%) too low, the measured ones lay between our lowest and typical ones, and one of three orders was wrong. In small molecules all four functionals put such tops about 0.2 eV (15%) under CCSD(T)'s, so their agreement doesn't bound the error. A typical value is also unsure by about 0.2 eV (11 to 27%), from the choice of bonds. In films with a metal, a harder search moved values by up to 0.4 eV (about half their size), and a large molecule's typical ones by far more."], "members": [{"member": "Si–N", "note": "Of the 7 bonds studied, the molecule splits at another bond first at 2. By the potential, the molecule splits at another bond first at 8 of 24 random bonds, so it may have easier ways to react. M and X stay bonded.", "r²SCAN+rVV10": -0.05, "r²SCAN": 0.14, "rev-vdW-DF2": 0.09, "PBE0-D3(BJ)": 0.1}, {"member": "Si–O", "note": "Of the 7 bonds studied, the molecule splits at another bond first at 2. M and X stay bonded.", "r²SCAN+rVV10": 0.01, "r²SCAN": 0.21, "rev-vdW-DF2": 0.09, "PBE0-D3(BJ)": 0.17}], "agreement": {"margin": 0.1, "all methods": {"on_each_member's_sign": {"agree": 0, "disagree": 0, "too_close_to_tell": 2}, "on_each_pair's_order": {"agree": 0, "disagree": 0, "too_close_to_tell": 1}}, "r²SCAN against r²SCAN+rVV10": {"on_each_member's_sign": {"agree": 0, "disagree": 0, "too_close_to_tell": 2}, "on_each_pair's_order": {"agree": 0, "disagree": 0, "too_close_to_tell": 1}, "mean_difference": 0.195, "mean_absolute_difference_as_percent_of_the_mean_size": null, "mean_absolute_difference_in_changes_between_members_as_percent_of_their_mean_size": null}, "rev-vdW-DF2 against r²SCAN+rVV10": {"on_each_member's_sign": {"agree": 0, "disagree": 0, "too_close_to_tell": 2}, "on_each_pair's_order": {"agree": 0, "disagree": 0, "too_close_to_tell": 1}, "mean_difference": 0.11, "mean_absolute_difference_as_percent_of_the_mean_size": null, "mean_absolute_difference_in_changes_between_members_as_percent_of_their_mean_size": null}, "PBE0-D3(BJ) against r²SCAN+rVV10": {"on_each_member's_sign": {"agree": 0, "disagree": 0, "too_close_to_tell": 2}, "on_each_pair's_order": {"agree": 0, "disagree": 0, "too_close_to_tell": 1}, "mean_difference": 0.155, "mean_absolute_difference_as_percent_of_the_mean_size": null, "mean_absolute_difference_in_changes_between_members_as_percent_of_their_mean_size": null}}}, {"quantity": "the barrier at the bond with the lowest top, in eV", "methods_and_checks": ["Plane-wave PAW DFT in VASP 6.6.1, at Γ, in periodic amorphous cells with no surface, which a learned potential quenched or annealed and DFT relaxed. The learned potential PET-MAD searched the bonds, and r²SCAN+rVV10 repeated a few. The other methods are single points at its structures. A molecule H–Y splits across a bond M–X, to give M–Y and X–H. It reacts, with no second one to help it, and energies have no zero-point term. A top is a path's highest saddle, and its barrier counts from the lowest minimum found before it, inside the film. A lowest value is among the few bonds that DFT repeated, and a typical one is a mean over about three near the potential's median. Energies over the free gas include the strain of making room in a cell of fixed volume, which a surface would spare, and which can outweigh the bonds' own energies in a dense film or for a large molecule. At a metal, Y usually ends among several cations, of which M is only one and needn't be the nearest, so a film's different bonds can give much the same products. In a silicate X may have no second Si, so that the reaction there cuts no bridge between two Si. These reactions missed our thin check against measurements: the lowest energies of reaction were about 1.1 eV (530%) too low, the measured ones lay between our lowest and typical ones, and one of three orders was wrong. In small molecules all four functionals put such tops about 0.2 eV (15%) under CCSD(T)'s, so their agreement doesn't bound the error. A typical value is also unsure by about 0.2 eV (11 to 27%), from the choice of bonds. In films with a metal, a harder search moved values by up to 0.4 eV (about half their size), and a large molecule's typical ones by far more."], "members": [{"member": "Si–N", "note": "Of the 7 bonds studied, the molecule splits at another bond first at 2. By the potential, the molecule splits at another bond first at 8 of 24 random bonds, so it may have easier ways to react. M and X stay bonded.", "r²SCAN+rVV10": 0.39, "r²SCAN": 0.38, "rev-vdW-DF2": 0.38, "PBE0-D3(BJ)": 0.39}, {"member": "Si–O", "note": "Of the 7 bonds studied, the molecule splits at another bond first at 2. M and X stay bonded.", "r²SCAN+rVV10": 0.63, "r²SCAN": 0.62, "rev-vdW-DF2": 0.61, "PBE0-D3(BJ)": 0.64}], "agreement": {"margin": 0.1, "all methods": {"on_each_member's_sign": {"agree": 2, "disagree": 0}, "on_each_pair's_order": {"agree": 1, "disagree": 0}}, "r²SCAN against r²SCAN+rVV10": {"on_each_member's_sign": {"agree": 2, "disagree": 0}, "on_each_pair's_order": {"agree": 1, "disagree": 0}, "mean_difference": -0.01, "mean_absolute_difference_as_percent_of_the_mean_size": 2.0, "mean_absolute_difference_in_changes_between_members_as_percent_of_their_mean_size": 0.0}, "rev-vdW-DF2 against r²SCAN+rVV10": {"on_each_member's_sign": {"agree": 2, "disagree": 0}, "on_each_pair's_order": {"agree": 1, "disagree": 0}, "mean_difference": -0.015, "mean_absolute_difference_as_percent_of_the_mean_size": 2.9, "mean_absolute_difference_in_changes_between_members_as_percent_of_their_mean_size": 4.2}, "PBE0-D3(BJ) against r²SCAN+rVV10": {"on_each_member's_sign": {"agree": 2, "disagree": 0}, "on_each_pair's_order": {"agree": 1, "disagree": 0}, "mean_difference": 0.005, "mean_absolute_difference_as_percent_of_the_mean_size": 1.0, "mean_absolute_difference_in_changes_between_members_as_percent_of_their_mean_size": 4.2}}}, {"quantity": "the lowest energy of reaction, in eV", "methods_and_checks": ["Plane-wave PAW DFT in VASP 6.6.1, at Γ, in periodic amorphous cells with no surface, which a learned potential quenched or annealed and DFT relaxed. The learned potential PET-MAD searched the bonds, and r²SCAN+rVV10 repeated a few. The other methods are single points at its structures. A molecule H–Y splits across a bond M–X, to give M–Y and X–H. It reacts, with no second one to help it, and energies have no zero-point term. A top is a path's highest saddle, and its barrier counts from the lowest minimum found before it, inside the film. A lowest value is among the few bonds that DFT repeated, and a typical one is a mean over about three near the potential's median. Energies over the free gas include the strain of making room in a cell of fixed volume, which a surface would spare, and which can outweigh the bonds' own energies in a dense film or for a large molecule. At a metal, Y usually ends among several cations, of which M is only one and needn't be the nearest, so a film's different bonds can give much the same products. In a silicate X may have no second Si, so that the reaction there cuts no bridge between two Si. These reactions missed our thin check against measurements: the lowest energies of reaction were about 1.1 eV (530%) too low, the measured ones lay between our lowest and typical ones, and one of three orders was wrong. In small molecules all four functionals put such tops about 0.2 eV (15%) under CCSD(T)'s, so their agreement doesn't bound the error. A typical value is also unsure by about 0.2 eV (11 to 27%), from the choice of bonds. In films with a metal, a harder search moved values by up to 0.4 eV (about half their size), and a large molecule's typical ones by far more."], "members": [{"member": "Si–N", "note": "M and X stay bonded.", "r²SCAN+rVV10": -1.53, "r²SCAN": -1.34, "rev-vdW-DF2": -1.26, "PBE0-D3(BJ)": -1.4}, {"member": "Si–O", "r²SCAN+rVV10": -1.38, "r²SCAN": -1.19, "rev-vdW-DF2": -1.1, "PBE0-D3(BJ)": -1.26}], "agreement": {"margin": 0.1, "all methods": {"on_each_member's_sign": {"agree": 2, "disagree": 0}, "on_each_pair's_order": {"agree": 1, "disagree": 0}}, "r²SCAN against r²SCAN+rVV10": {"on_each_member's_sign": {"agree": 2, "disagree": 0}, "on_each_pair's_order": {"agree": 1, "disagree": 0}, "mean_difference": 0.19, "mean_absolute_difference_as_percent_of_the_mean_size": 13.1, "mean_absolute_difference_in_changes_between_members_as_percent_of_their_mean_size": 0.0}, "rev-vdW-DF2 against r²SCAN+rVV10": {"on_each_member's_sign": {"agree": 2, "disagree": 0}, "on_each_pair's_order": {"agree": 1, "disagree": 0}, "mean_difference": 0.275, "mean_absolute_difference_as_percent_of_the_mean_size": 18.9, "mean_absolute_difference_in_changes_between_members_as_percent_of_their_mean_size": 6.7}, "PBE0-D3(BJ) against r²SCAN+rVV10": {"on_each_member's_sign": {"agree": 2, "disagree": 0}, "on_each_pair's_order": {"agree": 1, "disagree": 0}, "mean_difference": 0.125, "mean_absolute_difference_as_percent_of_the_mean_size": 8.6, "mean_absolute_difference_in_changes_between_members_as_percent_of_their_mean_size": 6.7}}}, {"quantity": "a typical top over the free gas, in eV", "methods_and_checks": ["Plane-wave PAW DFT in VASP 6.6.1, at Γ, in periodic amorphous cells with no surface, which a learned potential quenched or annealed and DFT relaxed. The learned potential PET-MAD searched the bonds, and r²SCAN+rVV10 repeated a few. The other methods are single points at its structures. A molecule H–Y splits across a bond M–X, to give M–Y and X–H. It reacts, with no second one to help it, and energies have no zero-point term. A top is a path's highest saddle, and its barrier counts from the lowest minimum found before it, inside the film. A lowest value is among the few bonds that DFT repeated, and a typical one is a mean over about three near the potential's median. Energies over the free gas include the strain of making room in a cell of fixed volume, which a surface would spare, and which can outweigh the bonds' own energies in a dense film or for a large molecule. At a metal, Y usually ends among several cations, of which M is only one and needn't be the nearest, so a film's different bonds can give much the same products. In a silicate X may have no second Si, so that the reaction there cuts no bridge between two Si. These reactions missed our thin check against measurements: the lowest energies of reaction were about 1.1 eV (530%) too low, the measured ones lay between our lowest and typical ones, and one of three orders was wrong. In small molecules all four functionals put such tops about 0.2 eV (15%) under CCSD(T)'s, so their agreement doesn't bound the error. A typical value is also unsure by about 0.2 eV (11 to 27%), from the choice of bonds. In films with a metal, a harder search moved values by up to 0.4 eV (about half their size), and a large molecule's typical ones by far more."], "members": [{"member": "Si–N", "note": "It's over 3 bonds. The potential found a path of this reaction's own at only 14 of 24 random bonds. M and X stay bonded at 1 of them.", "r²SCAN+rVV10": 1.39, "r²SCAN": 1.59, "rev-vdW-DF2": 1.46, "PBE0-D3(BJ)": 1.53}, {"member": "Si–O", "note": "It's over 3 bonds. M and X stay bonded at 3 of them. A doubt at one of them: The path's stretches weren't all joined by saddles' own descents, so it may have a further hump.", "r²SCAN+rVV10": 1.51, "r²SCAN": 1.73, "rev-vdW-DF2": 1.53, "PBE0-D3(BJ)": 1.68}], "agreement": {"margin": 0.1, "all methods": {"on_each_member's_sign": {"agree": 2, "disagree": 0}, "on_each_pair's_order": {"agree": 0, "disagree": 0, "too_close_to_tell": 1}}, "r²SCAN against r²SCAN+rVV10": {"on_each_member's_sign": {"agree": 2, "disagree": 0}, "on_each_pair's_order": {"agree": 1, "disagree": 0}, "mean_difference": 0.21, "mean_absolute_difference_as_percent_of_the_mean_size": 14.5, "mean_absolute_difference_in_changes_between_members_as_percent_of_their_mean_size": 16.7}, "rev-vdW-DF2 against r²SCAN+rVV10": {"on_each_member's_sign": {"agree": 2, "disagree": 0}, "on_each_pair's_order": {"agree": 0, "disagree": 0, "too_close_to_tell": 1}, "mean_difference": 0.045, "mean_absolute_difference_as_percent_of_the_mean_size": 3.1, "mean_absolute_difference_in_changes_between_members_as_percent_of_their_mean_size": 41.7}, "PBE0-D3(BJ) against r²SCAN+rVV10": {"on_each_member's_sign": {"agree": 2, "disagree": 0}, "on_each_pair's_order": {"agree": 1, "disagree": 0}, "mean_difference": 0.155, "mean_absolute_difference_as_percent_of_the_mean_size": 10.7, "mean_absolute_difference_in_changes_between_members_as_percent_of_their_mean_size": 25.0}}}, {"quantity": "a typical barrier, in eV", "methods_and_checks": ["Plane-wave PAW DFT in VASP 6.6.1, at Γ, in periodic amorphous cells with no surface, which a learned potential quenched or annealed and DFT relaxed. The learned potential PET-MAD searched the bonds, and r²SCAN+rVV10 repeated a few. The other methods are single points at its structures. A molecule H–Y splits across a bond M–X, to give M–Y and X–H. It reacts, with no second one to help it, and energies have no zero-point term. A top is a path's highest saddle, and its barrier counts from the lowest minimum found before it, inside the film. A lowest value is among the few bonds that DFT repeated, and a typical one is a mean over about three near the potential's median. Energies over the free gas include the strain of making room in a cell of fixed volume, which a surface would spare, and which can outweigh the bonds' own energies in a dense film or for a large molecule. At a metal, Y usually ends among several cations, of which M is only one and needn't be the nearest, so a film's different bonds can give much the same products. In a silicate X may have no second Si, so that the reaction there cuts no bridge between two Si. These reactions missed our thin check against measurements: the lowest energies of reaction were about 1.1 eV (530%) too low, the measured ones lay between our lowest and typical ones, and one of three orders was wrong. In small molecules all four functionals put such tops about 0.2 eV (15%) under CCSD(T)'s, so their agreement doesn't bound the error. A typical value is also unsure by about 0.2 eV (11 to 27%), from the choice of bonds. In films with a metal, a harder search moved values by up to 0.4 eV (about half their size), and a large molecule's typical ones by far more."], "members": [{"member": "Si–N", "note": "It's over 3 bonds. The potential found a path of this reaction's own at only 14 of 24 random bonds. M and X stay bonded at 1 of them.", "r²SCAN+rVV10": 1.89, "r²SCAN": 1.89, "rev-vdW-DF2": 1.86, "PBE0-D3(BJ)": 1.88}, {"member": "Si–O", "note": "It's over 3 bonds. M and X stay bonded at 3 of them. A doubt at one of them: The path's stretches weren't all joined by saddles' own descents, so it may have a further hump.", "r²SCAN+rVV10": 1.72, "r²SCAN": 1.72, "rev-vdW-DF2": 1.59, "PBE0-D3(BJ)": 1.73}], "agreement": {"margin": 0.1, "all methods": {"on_each_member's_sign": {"agree": 2, "disagree": 0}, "on_each_pair's_order": {"agree": 1, "disagree": 0}}, "r²SCAN against r²SCAN+rVV10": {"on_each_member's_sign": {"agree": 2, "disagree": 0}, "on_each_pair's_order": {"agree": 1, "disagree": 0}, "mean_difference": 0.0, "mean_absolute_difference_as_percent_of_the_mean_size": 0.0, "mean_absolute_difference_in_changes_between_members_as_percent_of_their_mean_size": 0.0}, "rev-vdW-DF2 against r²SCAN+rVV10": {"on_each_member's_sign": {"agree": 2, "disagree": 0}, "on_each_pair's_order": {"agree": 1, "disagree": 0}, "mean_difference": -0.08, "mean_absolute_difference_as_percent_of_the_mean_size": 4.4, "mean_absolute_difference_in_changes_between_members_as_percent_of_their_mean_size": 58.8}, "PBE0-D3(BJ) against r²SCAN+rVV10": {"on_each_member's_sign": {"agree": 2, "disagree": 0}, "on_each_pair's_order": {"agree": 1, "disagree": 0}, "mean_difference": 0.0, "mean_absolute_difference_as_percent_of_the_mean_size": 0.6, "mean_absolute_difference_in_changes_between_members_as_percent_of_their_mean_size": 11.8}}}, {"quantity": "a typical energy of reaction, in eV", "methods_and_checks": ["Plane-wave PAW DFT in VASP 6.6.1, at Γ, in periodic amorphous cells with no surface, which a learned potential quenched or annealed and DFT relaxed. The learned potential PET-MAD searched the bonds, and r²SCAN+rVV10 repeated a few. The other methods are single points at its structures. A molecule H–Y splits across a bond M–X, to give M–Y and X–H. It reacts, with no second one to help it, and energies have no zero-point term. A top is a path's highest saddle, and its barrier counts from the lowest minimum found before it, inside the film. A lowest value is among the few bonds that DFT repeated, and a typical one is a mean over about three near the potential's median. Energies over the free gas include the strain of making room in a cell of fixed volume, which a surface would spare, and which can outweigh the bonds' own energies in a dense film or for a large molecule. At a metal, Y usually ends among several cations, of which M is only one and needn't be the nearest, so a film's different bonds can give much the same products. In a silicate X may have no second Si, so that the reaction there cuts no bridge between two Si. These reactions missed our thin check against measurements: the lowest energies of reaction were about 1.1 eV (530%) too low, the measured ones lay between our lowest and typical ones, and one of three orders was wrong. In small molecules all four functionals put such tops about 0.2 eV (15%) under CCSD(T)'s, so their agreement doesn't bound the error. A typical value is also unsure by about 0.2 eV (11 to 27%), from the choice of bonds. In films with a metal, a harder search moved values by up to 0.4 eV (about half their size), and a large molecule's typical ones by far more."], "members": [{"member": "Si–N", "note": "It's over 3 bonds. The potential found a path of this reaction's own at only 14 of 24 random bonds. M and X stay bonded at 1 of them.", "r²SCAN+rVV10": 0.18, "r²SCAN": 0.36, "rev-vdW-DF2": 0.4, "PBE0-D3(BJ)": 0.28}, {"member": "Si–O", "note": "It's over 3 bonds. M and X stay bonded at 3 of them.", "r²SCAN+rVV10": 1.05, "r²SCAN": 1.27, "rev-vdW-DF2": 1.06, "PBE0-D3(BJ)": 1.21}], "agreement": {"margin": 0.1, "all methods": {"on_each_member's_sign": {"agree": 2, "disagree": 0}, "on_each_pair's_order": {"agree": 1, "disagree": 0}}, "r²SCAN against r²SCAN+rVV10": {"on_each_member's_sign": {"agree": 2, "disagree": 0}, "on_each_pair's_order": {"agree": 1, "disagree": 0}, "mean_difference": 0.2, "mean_absolute_difference_as_percent_of_the_mean_size": 32.5, "mean_absolute_difference_in_changes_between_members_as_percent_of_their_mean_size": 4.6}, "rev-vdW-DF2 against r²SCAN+rVV10": {"on_each_member's_sign": {"agree": 2, "disagree": 0}, "on_each_pair's_order": {"agree": 1, "disagree": 0}, "mean_difference": 0.115, "mean_absolute_difference_as_percent_of_the_mean_size": 18.7, "mean_absolute_difference_in_changes_between_members_as_percent_of_their_mean_size": 24.1}, "PBE0-D3(BJ) against r²SCAN+rVV10": {"on_each_member's_sign": {"agree": 2, "disagree": 0}, "on_each_pair's_order": {"agree": 1, "disagree": 0}, "mean_difference": 0.13, "mean_absolute_difference_as_percent_of_the_mean_size": 21.1, "mean_absolute_difference_in_changes_between_members_as_percent_of_their_mean_size": 6.9}}}]}